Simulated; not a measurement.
{"formula": "C13H9NO5", "space_group": "P-1", "property": "effective masses", "method": {"name": "r²SCAN+rVV10 without spin–orbit coupling or phonons, as the bare bands' conductivity masses, averaged over each edge's carriers at 300 K", "program": "The DFT code and BoltzTraP2 26.3.1"}, "notes": ["A carrier's mass is the harmonic mean over directions.", "The distance to the next band is the least at one k-point, among the states within 0.1 eV of the edge.", "A density-of-states mass gives the effective density of states at 300 K, and can lie under the conductivity mass where a band isn't parabolic.", "Values are capped at 50 mₑ. A heavier mass is only rough, and the interpolation's noise can make it far too light.", "Coordinates of k are in the reciprocal axes of the conventional cell.", "The remaining notes are on the crystal's structure and ground state.", "In a crystal of molecules, the gap in r²SCAN+rVV10 was typically 35 to 45% narrower than by G₀W₀ in our tests."], "values": {"electron_mass_mₑ": 8.6, "electron_masses_by_direction_mₑ": {"at 8° from b": 4.5, "at 10° from the normal to the bc plane": 8.8, "at 4° from the normal to the ab plane": "over 50"}, "electron_density_of_states_mass_mₑ": 7.5, "effective_density_of_conduction_states_at_300_K_per_cm3": 5.2e+20, "conduction_bottom_at": "zone-boundary point k = (0.5, 0, 0.5)", "distance_to_the_next_conduction_band_eV": 0.01, "hole_mass_mₑ": 17, "hole_masses_by_direction_mₑ": {"at 9° from [11−1]": 9.0, "at 16° from [1−11]": 17, "at 14° from [011]": "over 50"}, "hole_density_of_states_mass_mₑ": 11, "effective_density_of_valence_states_at_300_K_per_cm3": 9e+20, "valence_top_at": "zone-boundary point k = (0, 0.5, 0)", "distance_to_the_next_valence_band_eV": 0.01}, "structure": {"cell": {"a": 7.291, "b": 7.618, "c": 10.062, "alpha": 77.92, "beta": 86.71, "gamma": 83.73}, "sites": [["C", "2i", 0.0962, 0.373, 0.2618], ["C", "2i", 0.1087, 0.2588, 0.3896], ["C", "2i", 0.1682, 0.5372, 0.246], ["C", "2i", 0.1742, 0.6827, 0.1247], ["C", "2i", 0.1901, 0.3088, 0.4967], ["C", "2i", 0.2473, 0.5884, 0.3531], ["C", "2i", 0.2354, 0.9724, 0.8473], ["C", "2i", 0.2601, 0.4756, 0.48], ["C", "2i", 0.2587, 0.0653, 0.9606], ["C", "2i", 0.2725, 0.9934, 0.0948], ["C", "2i", 0.3016, 0.772, 0.306], ["C", "2i", 0.2826, 0.2571, 0.9207], ["C", "2i", 0.3792, 0.7742, 0.7146], ["H", "2i", 0.0317, 0.3363, 0.1786], ["H", "2i", 0.0537, 0.1292, 0.4052], ["H", "2i", 0.1969, 0.2185, 0.5951], ["H", "2i", 0.2991, 0.0814, 0.162], ["H", "2i", 0.2701, 0.6846, 0.7308], ["H", "2i", 0.2987, 0.3234, 1.0069], ["H", "2i", 0.3203, 0.5139, 0.5643], ["H", "2i", 0.3604, 0.8763, 0.6218], ["H", "2i", 0.513, 0.6969, 0.7113], ["O", "2i", 0.1161, 0.6922, 0.0132], ["O", "2i", 0.1059, 0.0087, 0.7727], ["O", "2i", 0.2905, 0.3408, 0.8036], ["O", "2i", 0.3643, 0.8711, 0.3666], ["O", "2i", 0.3824, 0.8585, 0.8302], ["N", "2i", 0.2616, 0.8206, 0.1641]], "relaxed_in": "r²SCAN+rVV10", "starting_structure": "a measured one from the Crystallography Open Database"}, "ground_state": {"method": "r²SCAN+rVV10", "program": "dft", "energy_above_hull_meV_per_atom": 271, "magnetic_order": "none"}, "notes_on_the_results": {"notes": ["Electrons, whose edge lies at the zone-boundary point k = (0.5, 0, 0.5): 4.55 mₑ at 8° from b, 8.77 at 10° from the normal to the bc plane and 63 at 4° from the normal to the ab plane, with a harmonic mean of 8.58. Their density-of-states mass, with all bands and valleys, is 7.54 mₑ. At the edge's own wavevector, the next band lies 0.10 eV higher. Among the states within 0.1 eV of the edge, that vertical distance falls to about 0.01 eV.", "Holes, whose edge lies at the zone-boundary point k = (0, 0.5, 0): 8.97 mₑ at 9° from [11−1], 17.1 at 16° from [1−11] and 97 at 14° from [011], with a harmonic mean of 16.6. Their density-of-states mass, with all bands and valleys, is 10.9 mₑ. At the edge's own wavevector, the next band lies 0.09 eV lower. Among the states within 0.1 eV of the edge, that vertical distance falls to about 0.01 eV.", "The remaining notes are on the crystal's structure and ground state.", "Its volume ends 7% smaller than in the measured structure from which it began. The calculation leaves out thermal and zero-point expansion."], "on_the_method": {"known_error": "We have no test on crystals of molecules or on bands as narrow as its electrons' and holes', whose masses depend strongly on the functional, and whose real carriers often hop as small polarons."}}, "run_times": {"this_property": ["r²SCAN+rVV10 single point with band energies, 5 runs (56 atoms, 18 k-points): from 13 s (bands at 58 k-points) to 75 s (bands at 301 k-points) on 16 vCPUs, summing to 3.5 min.", "BoltzTraP2, band interpolation and Boltzmann transport (56 atoms, 7 bands, 340 irreducible k-points): 5 s on 4 vCPUs (AMD EPYC).", "Together these used 56 vCPU-minutes."]}}